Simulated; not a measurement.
{"material": "amorphous SiO₂/largely crystalline HfO₂ with an oxide layer of 75% La and 25% B", "family": "dipole layers between amorphous silica and largely crystalline hafnia", "design": {"dopant": "B", "codopant": "La", "share": 75}, "added_cations_1e14_per_cm2": {"B": 1.81, "La": 5.44}, "method": "Learned potentials made this structure. NEP89 quenched the two films, and PET-MAD relaxed them, and then, with every mass set to 25 u, melted the middle of the stack at 5000 K, held it at 3200 K for 4.5 ps, cooled it to 1400 K in 9 ps and then to 100 K, and relaxed it. r²SCAN at 500 eV (PAW, Γ point, dipole correction) then relaxed it for up to 12 steps, towards 0.12 eV/Å. Atoms tagged 0 stayed where the potentials put them, and those tagged 2 moved as one body. The undoped stacks' and crystalline oxides' values were calculated beforehand in the DFT code, with the same PAW files. A threshold shift is the vacuum step of a blank, which is the same stack with a layer of HfO₂, less this stack's.", "check_against_measurements": "This method missed its check: for six elements, differences between mean shifts were 0.32 V off, where 0.25 was allowed and predicting no change gives 0.44. That supports a large change's direction, and not its size. The other quantities are unchecked.", "limits": "There is no silicon channel, gate metal or fixed charge, and the layer was put at the interface by hand. The potentials have no explicit long-range electrostatics. PET-MAD's energies favour large dipoles more than r²SCAN's do, so it probably exaggerates differences between layers. The slab's free faces can set its gap. The melt's height is fixed by an assumed volume for each oxide, which the added thickness mostly repeats.", "note": "This is one small glass. Its step scatters from glass to glass by 0.6 to 1.2 V, depending on the layer, so only the mean of many is a prediction. A state's shares are as the DFT code divides it among the atoms, and another division would give other shares.", "zero_of_the_shifts": "The blank only adds HfO₂ to HfO₂, which should shift nothing, yet its vacuum step lies 0.26 ± 0.05 V from that of the stack with no layer, for an unknown cause. So the zero of these shifts is unsure by about that much, and those from the blank were mostly more negative than the measured ones.", "threshold_shift_of_all_cells_V": {"mean": -0.609, "standard_error": 0.068, "cells": 127, "mean_from_the_stack_with_no_layer": -0.345}, "r2SCAN": {"vacuum_step_hafnia_less_silica_eV": 0.394, "slab_gap_eV": 3.149, "highest_filled_state_shares": {"O": 0.95, "Si": 0.0, "Hf": 0.05, "La": 0.0, "B": 0.0}, "lowest_empty_state_shares": {"O": 0.58, "Si": 0.41, "Hf": 0.0, "La": 0.0, "B": 0.0}, "threshold_shift_V": -1.278, "largest_force_left_eV_per_angstrom": 0.35, "dopants": {"B": {"effective_coordination_number": 2.48, "oxygen_bond_angstrom": 1.309, "share_of_its_oxygens_on_Si": 0.4, "share_of_its_oxygens_on_Hf": 0.2}, "La": {"effective_coordination_number": 6.13, "oxygen_bond_angstrom": 2.462, "share_of_its_oxygens_on_Si": 0.27, "share_of_its_oxygens_on_Hf": 0.73}}, "Si_O_Si_bridges": 43, "oxygens_on_one_Si": 9, "O_O_bonds": 0}, "structure_from_the_learned_potentials": {"cell_angstrom": [10.5, 10.5, 29.0], "elements": "O Si O O O O Si O O O Si O O Si O O Si Si Si O O Si O O O Si Si O Si O O O Si O O Si Si O O Si O Si O Si O O O O Si Si O O Si O O Si O O Si O O O O O O O Si O O O Si O O O Hf O O O O O Hf O O Hf O O Hf O O O Hf O O O Hf O O O Hf O Hf O O O O O O O O O O O Hf O O Hf Hf Hf O O Hf O O Hf Hf Hf Hf Hf Hf Hf O O O Hf Hf Hf O O O O O O Hf O La O O La O O B O B O O La O O La La O La O O", "tags": "01001000101100110111010010110011010010011000100000010010000101110110111111221222111211221221211221211122211212222211212222212122211111112111121211111111111111111111", "positions_angstrom": [[7.891, 5.193, 6.259], [9.331, 1.786, 10.286], [6.822, 0.282, 7.989], [1.609, 0.13, 7.94], [1.838, 1.519, 10.222], [0.536, 1.276, 5.818], [8.693, 3.921, 6.924], [8.406, 7.182, 7.961], [6.574, 6.151, 20.357], [0.491, 7.145, 7.853], [9.068, 4.633, 10.026], [7.801, 1.825, 9.789], [2.058, 3.404, 5.309], [9.74, 7.282, 8.899], [9.883, 6.038, 9.963], [7.005, 8.866, 9.849], [4.563, 2.6, 8.198], [4.423, 10.066, 11.328], [3.014, 7.372, 11.822], [7.646, 4.928, 10.683], [5.439, 8.671, 7.692], [9.623, 9.385, 11.319], [3.94, 5.146, 5.171], [1.858, 6.798, 5.58], [5.516, 5.855, 9.295], [4.308, 0.776, 5.869], [6.178, 5.522, 10.853], [1.162, 8.266, 14.381], [6.03, 9.64, 8.843], [7.02, 7.79, 5.786], [6.352, 7.02, 16.063], [2.755, 3.322, 12.044], [7.302, 1.797, 8.255], [9.827, 8.627, 9.861], [4.41, 7.724, 5.425], [0.564, 7.515, 6.257], [6.846, 8.508, 11.431], [9.622, 7.086, 5.629], [4.414, 2.258, 5.121], [3.116, 2.226, 10.974], [9.484, 0.507, 11.245], [1.221, 1.483, 8.742], [6.127, 2.892, 8.296], [3.434, 6.524, 5.907], [5.228, 4.548, 11.607], [3.928, 3.719, 7.243], [5.436, 10.142, 5.512], [4.317, 1.161, 7.461], [8.194, 6.815, 6.38], [3.628, 3.622, 5.654], [8.135, 2.38, 6.971], [3.282, 8.969, 11.608], [0.884, 2.815, 6.239], [3.536, 6.479, 7.516], [10.124, 1.447, 8.924], [1.424, 10.497, 6.318], [8.848, 4.271, 8.484], [2.868, 0.084, 5.581], [5.616, 8.594, 6.076], [9.709, 3.314, 10.775], [0.703, 9.109, 5.999], [6.328, 7.0, 11.523], [3.957, 2.738, 9.668], [5.762, 9.527, 12.112], [10.112, 3.799, 6.15], [3.959, 1.036, 11.75], [4.075, 6.391, 8.991], [1.507, 2.741, 7.755], [3.176, 6.804, 10.204], [8.296, 8.757, 12.068], [6.368, 5.915, 17.272], [4.779, 10.126, 9.738], [3.083, 0.84, 20.193], [8.308, 8.736, 18.158], [10.086, 0.551, 22.35], [8.339, 9.935, 22.063], [1.346, 0.882, 18.2], [6.587, 9.613, 23.875], [8.338, 7.211, 21.871], [8.334, 1.962, 21.864], [2.299, 1.764, 16.311], [4.939, 1.098, 18.152], [10.082, 0.766, 20.198], [4.836, 8.466, 23.452], [10.004, 6.031, 20.123], [10.069, 9.843, 16.477], [1.335, 8.467, 23.456], [1.335, 4.689, 22.066], [3.019, 7.02, 16.165], [4.836, 9.936, 22.06], [8.335, 3.213, 23.45], [1.591, 3.295, 17.568], [8.336, 4.686, 22.063], [4.749, 8.956, 18.178], [8.224, 7.254, 19.758], [3.087, 1.92, 23.819], [3.09, 7.172, 23.828], [8.397, 0.856, 18.129], [6.586, 5.8, 22.354], [10.018, 6.88, 16.254], [1.209, 7.846, 16.364], [5.837, 4.463, 16.83], [4.834, 4.688, 22.064], [6.583, 7.172, 23.823], [6.585, 1.921, 23.817], [1.326, 6.267, 18.03], [3.903, 6.693, 12.934], [4.832, 7.213, 21.868], [3.082, 6.083, 20.16], [4.834, 1.962, 21.863], [10.082, 1.919, 23.822], [1.335, 9.937, 22.063], [3.085, 0.551, 22.348], [1.332, 7.215, 21.873], [3.814, 2.771, 15.523], [8.363, 2.151, 19.752], [8.337, 8.465, 23.454], [1.424, 2.324, 19.607], [3.084, 9.613, 23.876], [1.332, 1.964, 21.866], [4.834, 3.213, 23.449], [10.088, 9.612, 23.879], [10.083, 7.17, 23.832], [1.305, 7.321, 19.775], [10.085, 5.803, 22.357], [3.076, 10.063, 18.602], [1.334, 3.215, 23.452], [6.588, 0.55, 22.348], [3.084, 5.803, 22.356], [10.022, 9.924, 18.602], [10.072, 3.235, 19.487], [6.633, 0.766, 20.201], [8.025, 1.068, 14.878], [6.589, 9.993, 18.411], [4.841, 7.492, 19.85], [9.502, 1.327, 16.002], [6.585, 4.361, 23.877], [3.284, 3.301, 19.549], [1.345, 8.833, 18.197], [3.006, 10.297, 16.458], [6.702, 3.207, 19.382], [10.085, 4.36, 23.879], [5.004, 2.239, 19.788], [3.084, 4.361, 23.879], [4.605, 8.626, 15.715], [0.753, 1.79, 15.175], [6.544, 4.13, 14.171], [6.387, 2.359, 16.05], [6.569, 8.609, 19.924], [3.037, 8.592, 20.008], [0.947, 8.217, 13.063], [0.244, 9.214, 12.443], [7.346, 5.128, 14.146], [7.824, 6.024, 18.023], [10.052, 8.501, 19.984], [8.336, 8.309, 15.605], [8.727, 3.066, 16.655], [8.112, 6.116, 14.11], [3.285, 4.993, 17.809], [4.062, 4.421, 13.507], [6.486, 9.854, 16.374], [9.902, 4.834, 17.653], [1.454, 7.232, 12.21], [5.122, 6.376, 18.225]]}, "structure_after_r2SCAN": {"cell_angstrom": [10.5, 10.5, 29.0], "elements": "O Si O O O O Si O O O Si O O Si O O Si Si Si O O Si O O O Si Si O Si O O O Si O O Si Si O O Si O Si O Si O O O O Si Si O O Si O O Si O O Si O O O O O O O Si O O O Si O O O Hf O O O O O Hf O O Hf O O Hf O O O Hf O O O Hf O O O Hf O Hf O O O O O O O O O O O Hf O O Hf Hf Hf O O Hf O O Hf Hf Hf Hf Hf Hf Hf O O O Hf Hf Hf O O O O O O Hf O La O O La O O B O B O O La O O La La O La O O", "tags": "01001000101100110111010010110011010010011000100000010010000101110110111111221222111211221221211221211122211212222211212222212122211111112111121211111111111111111111", "positions_angstrom": [[7.891, 5.193, 6.259], [9.339, 1.776, 10.294], [6.822, 0.282, 7.989], [1.609, 0.13, 7.94], [1.848, 1.507, 10.21], [0.536, 1.276, 5.818], [8.693, 3.921, 6.924], [8.406, 7.182, 7.961], [6.282, 5.245, 19.676], [0.491, 7.145, 7.853], [9.042, 4.62, 10.038], [7.812, 1.808, 9.783], [2.058, 3.404, 5.309], [9.74, 7.282, 8.899], [9.824, 6.045, 9.974], [7.01, 8.865, 9.828], [4.563, 2.6, 8.198], [4.404, 10.098, 11.298], [3.026, 7.425, 11.678], [7.595, 4.827, 10.666], [5.439, 8.671, 7.692], [9.635, 9.369, 11.306], [3.94, 5.146, 5.171], [1.858, 6.798, 5.58], [5.638, 5.898, 9.246], [4.308, 0.776, 5.869], [6.182, 5.54, 10.857], [1.237, 7.832, 14.135], [6.03, 9.64, 8.843], [7.02, 7.79, 5.786], [5.864, 6.024, 15.22], [2.687, 3.342, 12.007], [7.302, 1.797, 8.255], [9.82, 8.641, 9.827], [4.41, 7.724, 5.425], [0.564, 7.515, 6.257], [6.85, 8.533, 11.412], [9.622, 7.086, 5.629], [4.414, 2.258, 5.121], [3.102, 2.25, 10.971], [9.519, 0.488, 11.241], [1.221, 1.483, 8.742], [6.127, 2.892, 8.296], [3.434, 6.524, 5.907], [5.1, 4.707, 11.588], [3.928, 3.719, 7.243], [5.436, 10.142, 5.512], [4.317, 1.161, 7.461], [8.194, 6.815, 6.38], [3.628, 3.622, 5.654], [8.135, 2.38, 6.971], [3.22, 9.048, 11.572], [0.884, 2.815, 6.239], [3.536, 6.479, 7.516], [10.124, 1.448, 8.918], [1.424, 10.497, 6.318], [8.848, 4.271, 8.484], [2.868, 0.084, 5.581], [5.616, 8.594, 6.076], [9.715, 3.306, 10.764], [0.703, 9.109, 5.999], [6.413, 7.006, 11.534], [3.951, 2.74, 9.657], [5.73, 9.518, 12.064], [10.112, 3.799, 6.15], [3.975, 1.072, 11.74], [4.205, 6.435, 8.932], [1.507, 2.741, 7.755], [3.33, 6.932, 10.108], [8.305, 8.743, 12.043], [5.958, 5.082, 16.556], [4.774, 10.147, 9.711], [2.801, -0.1, 19.535], [8.018, 7.828, 17.578], [9.79, -0.372, 21.706], [8.042, 9.012, 21.419], [0.989, -0.028, 17.566], [6.29, 8.69, 23.23], [8.041, 6.289, 21.227], [8.038, 1.039, 21.219], [1.845, 1.005, 15.727], [4.829, 0.275, 17.485], [9.793, -0.136, 19.545], [4.539, 7.543, 22.808], [9.653, 5.134, 19.428], [9.546, 9.039, 15.821], [1.038, 7.544, 22.811], [1.038, 3.766, 21.421], [2.774, 5.719, 15.333], [4.539, 9.013, 21.416], [8.039, 2.29, 22.805], [1.161, 2.417, 17.09], [8.04, 3.764, 21.419], [4.417, 8.142, 17.582], [7.892, 6.359, 19.126], [2.79, 0.997, 23.175], [2.794, 6.249, 23.184], [8.055, -0.068, 17.53], [6.289, 4.878, 21.71], [9.846, 5.851, 15.512], [1.058, 6.65, 15.778], [5.364, 3.628, 16.209], [4.537, 3.765, 21.42], [6.286, 6.25, 23.178], [6.288, 0.998, 23.173], [1.091, 5.303, 17.44], [3.901, 6.837, 12.851], [4.535, 6.29, 21.224], [2.815, 5.182, 19.545], [4.537, 1.039, 21.219], [9.786, 0.996, 23.178], [1.039, 9.014, 21.418], [2.789, -0.372, 21.704], [1.036, 6.292, 21.229], [3.3, 2.228, 15.179], [8.041, 1.261, 19.119], [8.041, 7.542, 22.81], [1.055, 1.391, 19.031], [2.788, 8.69, 23.231], [1.036, 1.041, 21.221], [4.538, 2.29, 22.805], [9.791, 8.689, 23.234], [9.786, 6.247, 23.187], [1.023, 6.425, 19.143], [9.789, 4.88, 21.713], [2.717, 9.188, 17.935], [1.037, 2.292, 22.807], [6.291, -0.373, 21.703], [2.788, 4.88, 21.712], [9.73, 9.036, 17.918], [9.742, 2.352, 18.979], [6.332, -0.137, 19.586], [7.544, 0.432, 14.27], [6.289, 9.112, 17.801], [4.506, 6.629, 19.217], [9.024, 0.496, 15.42], [6.288, 3.438, 23.233], [2.97, 2.332, 18.974], [1.081, 7.897, 17.4], [2.845, 9.698, 15.857], [6.385, 2.351, 18.85], [9.788, 3.437, 23.235], [4.731, 1.322, 19.181], [2.787, 3.438, 23.235], [4.264, 7.877, 15.078], [0.265, 1.07, 14.634], [6.317, 3.233, 13.665], [5.923, 1.504, 15.482], [6.246, 7.725, 19.305], [2.675, 7.697, 19.345], [0.954, 8.014, 12.851], [0.255, 9.09, 12.406], [7.191, 4.158, 13.607], [7.453, 5.276, 17.19], [9.837, 7.62, 19.306], [8.024, 7.258, 15.154], [8.296, 2.178, 16.28], [7.966, 5.137, 13.561], [3.031, 3.958, 17.274], [3.968, 4.35, 13.607], [6.219, 8.856, 15.742], [9.574, 3.91, 17.132], [1.453, 7.169, 11.865], [4.769, 5.609, 17.533]]}, "run_times": ["melt and quench of 2 cells with the learned potential PET-MAD, 64 runs (164 atoms): 2,073 to 5,187 s each on 4 vCPUs (AMD EPYC, Intel Xeon).", "r²SCAN relaxation, 127 runs (164 atoms): 141 to 1,256 s each on 16 vCPUs (AMD EPYC, Intel Xeon).", "HSE06 single point, 4 runs (164 atoms): 614 to 1,033 s each on 16 vCPUs (Intel Xeon)."]}